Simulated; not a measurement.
{"series": "The resistance of grain boundaries in Ir (fcc): symmetric tilt about [-111]", "what_changes": "the tilt angle, which is 0° on (110). A member keeps its usual name, which may be another description of the same boundary.", "about": "These values are gathered from the members' own records, and the series may have further members that aren't given here. A pair of members is compared in the methods that have both. The methods disagree on it if two put it in opposite orders, each by more than any stated margin, and it's otherwise too close to tell if one is within that margin. Signs are counted likewise. A percentage is null where the mean size is within the margin. Agreement between methods doesn't show that they're right.", "quantities": [{"quantity": "the specific resistance at 300 K, in fΩ m²", "methods_and_checks": [{"for": ["Σ73 (981)[-111] symmetric tilt boundary, at 11.6°", "Σ57 (871)[-111] symmetric tilt boundary, at 13.2°", "Σ43 (761)[-111] symmetric tilt boundary, at 15.2°", "Σ21 (541)[-111] symmetric tilt boundary, at 21.8°", "Σ67 (972)[-111] symmetric tilt boundary, at 24.4°", "Σ13 (431)[-111] symmetric tilt boundary, at 27.8°", "Σ39 (752)[-111] symmetric tilt boundary, at 32.2°", "Σ7 (321)[-111] symmetric tilt boundary, at 38.2°", "Σ49 (853)[-111] symmetric tilt boundary, at 43.6°", "Σ19 (532)[-111] symmetric tilt boundary, at 46.8°", "Σ61 (954)[-111] symmetric tilt boundary, at 52.7°", "Σ3 (112)[1-10] symmetric tilt boundary, at 60°"], "about": "Landauer transmission from plane-wave DFT, in r²SCAN, PBEsol, LAK (the meta-GGA of Lebeda, Aschebrock and Kümmel) and PBEsol+SOC (with spin–orbit coupling), across one flat, ordered boundary that r²SCAN relaxed from potentials' proposals. The resistance leaves out the perfect crystals' ballistic one. This method missed its lab check. As a share of what measured polycrystals show for each boundary crossed, which is itself uncertain by up to twofold, the median resistance of clean coincidence boundaries was about 90% in Al, 20% in Cu and 20% in Ni. Against less certain measurements it was about 50% in Au and 80% in Mo. Aluminium's coherent twin resisted 9 times as much as in its one measurement, in each of two programs. Earlier studies by this method missed too, as real boundaries in bulk metals resisted more than the calculated ones."}, {"for": ["Σ31 (651)[-111] symmetric tilt boundary, at 17.9°"], "about": "Landauer transmission from plane-wave DFT, in r²SCAN, PBEsol and LAK (the meta-GGA of Lebeda, Aschebrock and Kümmel), across one flat, ordered boundary that r²SCAN relaxed from potentials' proposals. The resistance leaves out the perfect crystals' ballistic one. This method missed its lab check. As a share of what measured polycrystals show for each boundary crossed, which is itself uncertain by up to twofold, the median resistance of clean coincidence boundaries was about 90% in Al, 20% in Cu and 20% in Ni. Against less certain measurements it was about 50% in Au and 80% in Mo. Aluminium's coherent twin resisted 9 times as much as in its one measurement, in each of two programs. Earlier studies by this method missed too, as real boundaries in bulk metals resisted more than the calculated ones."}], "members": [{"member": "Σ73 (981)[-111] symmetric tilt boundary, at 11.6°", "note": "A lower candidate was set aside, since its grains had distorted to their middles or its relaxation hadn't ended. In the transmission's longer slab r²SCAN leaves a force of 0.12 eV/Å on a relaxed atom.", "r²SCAN": 0.385, "PBEsol": 0.379, "LAK": 0.401, "PBEsol+SOC": 0.422}, {"member": "Σ57 (871)[-111] symmetric tilt boundary, at 13.2°", "r²SCAN": 0.366, "PBEsol": 0.361, "LAK": 0.38, "PBEsol+SOC": 0.396}, {"member": "Σ43 (761)[-111] symmetric tilt boundary, at 15.2°", "note": "In the transmission's longer slab r²SCAN leaves a force of 0.12 eV/Å on a relaxed atom.", "r²SCAN": 0.427, "PBEsol": 0.42, "LAK": 0.444, "PBEsol+SOC": 0.458}, {"member": "Σ31 (651)[-111] symmetric tilt boundary, at 17.9°", "note": "In the transmission's longer slab r²SCAN leaves a force of 0.13 eV/Å on a relaxed atom.", "r²SCAN": 0.517, "PBEsol": 0.508, "LAK": 0.541}, {"member": "Σ21 (541)[-111] symmetric tilt boundary, at 21.8°", "note": "In the transmission's longer slab r²SCAN leaves a force of 0.13 eV/Å on a relaxed atom.", "r²SCAN": 0.442, "PBEsol": 0.434, "LAK": 0.463, "PBEsol+SOC": 0.477}, {"member": "Σ67 (972)[-111] symmetric tilt boundary, at 24.4°", "note": "In the transmission's longer slab r²SCAN leaves a force of 0.13 eV/Å on a relaxed atom.", "r²SCAN": 0.485, "PBEsol": 0.475, "LAK": 0.509, "PBEsol+SOC": 0.517}, {"member": "Σ13 (431)[-111] symmetric tilt boundary, at 27.8°", "note": "In the transmission's longer slab r²SCAN leaves a force of 0.14 eV/Å on a relaxed atom.", "r²SCAN": 0.644, "PBEsol": 0.624, "LAK": 0.681, "PBEsol+SOC": 0.658}, {"member": "Σ39 (752)[-111] symmetric tilt boundary, at 32.2°", "note": "In the transmission's longer slab r²SCAN leaves a force of 0.13 eV/Å on a relaxed atom.", "r²SCAN": 0.632, "PBEsol": 0.613, "LAK": 0.671, "PBEsol+SOC": 0.663}, {"member": "Σ7 (321)[-111] symmetric tilt boundary, at 38.2°", "r²SCAN": 0.757, "PBEsol": 0.724, "LAK": 0.819, "PBEsol+SOC": 0.742}, {"member": "Σ49 (853)[-111] symmetric tilt boundary, at 43.6°", "note": "In the transmission's longer slab r²SCAN leaves a force of 0.10 eV/Å on a relaxed atom.", "r²SCAN": 0.69, "PBEsol": 0.666, "LAK": 0.736, "PBEsol+SOC": 0.691}, {"member": "Σ19 (532)[-111] symmetric tilt boundary, at 46.8°", "note": "In the transmission's longer slab r²SCAN leaves a force of 0.10 eV/Å on a relaxed atom.", "r²SCAN": 0.642, "PBEsol": 0.621, "LAK": 0.681, "PBEsol+SOC": 0.648}, {"member": "Σ61 (954)[-111] symmetric tilt boundary, at 52.7°", "note": "In the transmission's longer slab r²SCAN leaves a force of 0.12 eV/Å on a relaxed atom.", "r²SCAN": 0.595, "PBEsol": 0.579, "LAK": 0.628, "PBEsol+SOC": 0.615}, {"member": "Σ3 (112)[1-10] symmetric tilt boundary, at 60°", "r²SCAN": 0.578, "PBEsol": 0.567, "LAK": 0.607, "PBEsol+SOC": 0.606}], "agreement": {"margin": 0.02, "all methods": {"on_each_member's_sign": {"agree": 13, "disagree": 0}, "on_each_pair's_order": {"agree": 72, "disagree": 0, "too_close_to_tell": 6}}, "PBEsol against r²SCAN": {"on_each_member's_sign": {"agree": 13, "disagree": 0}, "on_each_pair's_order": {"agree": 72, "disagree": 0, "too_close_to_tell": 6}, "mean_difference": -0.0145, "mean_absolute_difference_as_percent_of_the_mean_size": 2.6, "mean_absolute_difference_in_changes_between_members_as_percent_of_their_mean_size": 6.6}, "LAK against r²SCAN": {"on_each_member's_sign": {"agree": 13, "disagree": 0}, "on_each_pair's_order": {"agree": 72, "disagree": 0, "too_close_to_tell": 6}, "mean_difference": 0.0308, "mean_absolute_difference_as_percent_of_the_mean_size": 5.6, "mean_absolute_difference_in_changes_between_members_as_percent_of_their_mean_size": 10.8}, "PBEsol+SOC against r²SCAN": {"on_each_member's_sign": {"agree": 12, "disagree": 0}, "on_each_pair's_order": {"agree": 60, "disagree": 0, "too_close_to_tell": 6}, "mean_difference": 0.0208, "mean_absolute_difference_as_percent_of_the_mean_size": 4.2, "mean_absolute_difference_in_changes_between_members_as_percent_of_their_mean_size": 11.8}}}]}